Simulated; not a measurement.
{"formula": "LaAgGaAl2", "space_group": "Imm2", "property": "relaxed structure and formation energy", "method": {"name": "r²SCAN", "program": "dft", "known_error": "On alloys and other crystals with few anions or none in our tests, it missed measured formation enthalpies by 0.05 eV per atom and volumes by 1.5% on average. Its competing phases and elements may have used any of our builds. Put on one zero, their energies agreed within 0.13 meV per atom in nine of ten, but about one magnetic run in fifty ended in another state."}, "notes": ["A learned potential took the relaxation's first steps, and DFT finished it. No distortion of lower symmetry was looked for, except any that an order of spins or orbitals brings, so the crystal may be unstable against one.", "The hull is built from a list of measured and predicted phases of these elements, in the same method. Most of those were relaxed by a learned potential and then loosely by DFT, which in a few left the potential's cell as it was.", "In our tests the cohesive energies of 22 transition metals missed by 0.4 eV per atom on average, and a compound carries its elements' errors in proportion.", "The states at the Fermi level are averaged over about 0.1 eV.", "A label such as Al1 counts that element's sites, in the structure's order.", "The formation energy is relative to double hcp La, fcc Ag, α-Ga and fcc Al.", "Our list of phases has no other structure of this formula, so none was compared."], "values": {"formation_energy_eV_per_atom": -0.516, "energy_above_hull_meV_per_atom": 4, "cohesive_energy_eV_per_atom": 3.88, "band_gap_eV": 0.0, "states_at_fermi_level_per_eV_per_atom": 0.27, "unenhanced_sommerfeld_coefficient_mJ_per_K2_per_mol_of_atoms": 0.62, "density_g_per_cm3": 5.93, "volume_Å3_per_atom": 20.76, "magnetic_order": "none", "dimensions_of_bonding": 3, "is_polar": true, "nearest_neighbours_Å": {"Ga–Al": 2.52, "Ag–Al": 2.61, "La–Ga": 3.3}, "neighbours": {"La": "4 Ga at 3.30 Å, 8 Al (4 at 3.32, 2 at 3.50 and 2 at 3.54 Å) and 4 Ag (2 at 3.51 and 2 at 3.53 Å)", "Ag": "6 Al (2 at 2.61 and 4 at 3.06 Å), 2 Ga at 2.67 Å and 4 La (2 at 3.51 and 2 at 3.53 Å) [distorted cuboctahedron]", "Ga": "3 Al (1 at 2.52 and 2 at 2.62 Å), 2 Ag at 2.67 Å and 4 La at 3.30 Å", "Al1": "1 Ga at 2.52 Å, 2 Ag at 2.61 Å, 2 Al at 2.66 Å and 4 La at 3.32 Å", "Al2": "2 Ga at 2.62 Å, 2 Al at 2.66 Å, 4 Ag at 3.06 Å and 4 La (2 at 3.50 and 2 at 3.54 Å) [distorted cuboctahedron]"}, "lowest_mixture_of_other_formulas": [{"formula": "LaAgAl3", "space_group": "Cmcm", "share_of_atoms": 0.5, "formation_energy_eV_per_atom": -0.469, "structure_is_from": "Alexandria"}, {"formula": "LaAgGa2Al", "space_group": "I-4m2", "share_of_atoms": 0.5, "formation_energy_eV_per_atom": -0.57, "structure_is_from": "Alexandria"}], "energy_above_that_mixture_meV_per_atom": 4}, "structure": {"cell": {"a": 4.289, "b": 4.36, "c": 11.103}, "sites": [["La", "2a", 0, 0, 0], ["Ag", "2b", 0, 0.5, 0.2498], ["Ga", "2a", 0, 0, 0.3888], ["Al", "2a", 0, 0, 0.616], ["Al", "2b", 0, 0.5, 0.7537]], "relaxed_in": "r²SCAN", "before_relaxation": {"source": "a calculated one from the Alexandria database", "space_group": "Imm2", "cell": {"a": 4.319, "b": 4.376, "c": 11.115}, "sites": [["La", "2a", 0, 0, 0], ["Ag", "2b", 0, 0.5, 0.2497], ["Ga", "2a", 0, 0, 0.3893], ["Al", "2a", 0, 0, 0.616], ["Al", "2b", 0, 0.5, 0.7533]]}}, "notes_on_the_results": {"notes": ["No lower state came from starting with parallel or opposed spins."]}, "run_times": {"relaxation_and_ground_state": ["The learned potential PET-MAD, first guess at the structure, which DFT may not use (5 atoms): 11 s on 4 vCPUs (AMD EPYC).", "r²SCAN single point, 9 runs: from 7 s (5 atoms, 320 k-points, light settings) to 24 s (10 atoms, 160 k-points, spin-polarised, light settings) on 4 vCPUs (AMD EPYC), summing to 1.9 min.", "r²SCAN single point, 3 runs (10 atoms, spin-polarised, light settings): from 13 s (216 k-points) to 18 s (256 k-points) on 16 vCPUs (AMD EPYC), summing to 45 s.", "r²SCAN relaxation (5 atoms, 432 k-points, 5 steps): 17 s on 4 vCPUs (AMD EPYC).", "r²SCAN relaxation (5 atoms, 864 k-points, 3 steps): 12 s on 16 vCPUs (AMD EPYC).", "r²SCAN single point with band energies (5 atoms, 480 k-points, bands at 327 k-points): 18 s on 4 vCPUs (AMD EPYC).", "Together these used 26 vCPU-minutes."]}}